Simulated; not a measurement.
{"formula": "KY2CuS4", "space_group": "Cmcm", "property": "dielectric response", "method": {"name": "r²SCAN perturbation theory, at 0 K", "program": "dft", "known_error": "In our tests against measurements, in r²SCAN, electronic permittivities over 5, in transition metals' compounds, were typically 16% too high (12 crystals), and static ones under 20 in those compounds were 13% off (10, mostly measured at room temperature)."}, "notes": ["In our tests on crystals that have gaps under 1.5 eV and no Pb or Bi, the electronic permittivity was up to 40% off.", "Our six compounds of Cu had electronic permittivities 15 to 38% too high.", "The indices and the reflectance, at normal incidence, hold well below the gap and above the vibrations, and the polarisability is by Clausius and Mossotti's relation. A single permittivity is a mean over directions, and the single index and the reflectance follow from the mean electronic permittivity. The principal indices are listed lowest first, and the birefringence is their spread.", "Tensors have x along a and y in the plane of a and b, and a Born tensor is that of the atom at its site's listed position, with a row for each direction of the field. An element's sites are numbered in the structure's order.", "The listed frequencies are harmonic, at Γ and transverse, with each degenerate set given once. Stability away from Γ wasn't calculated.", "The remaining notes are on the crystal's structure and ground state.", "r²SCAN puts Cu's and Ag's filled d levels too high, so such a compound's gap is typically 0.6 to 1.1 eV too narrow, and can close."], "caution": "Some of these results are doubtful; see the notes after them.", "values": {"static_permittivity": 13.6, "electronic_permittivity": 5.77, "ionic_permittivity": 7.84, "refractive_index": 2.4, "principal_refractive_indices": [2.27, 2.431, 2.499], "birefringence": 0.228, "reflectance_below_the_gap": 0.17, "electronic_polarisability_Å3_per_formula_unit": 26.7, "static_permittivity_tensor": [[14.1, 0, 0], [0, 10.9, 0], [0, 0, 15.8]], "electronic_permittivity_tensor": [[5.91, 0, 0], [0, 5.15, 0], [0, 0, 6.24]], "born_charges_e": [{"site": "K", "mean": 1.23, "tensor": [[1.08, 0, 0], [0, 1.48, 0], [0, 0, 1.14]]}, {"site": "Y", "mean": 3.91, "tensor": [[4.15, 0, 0], [0, 3.38, -0.04], [0, 0.29, 4.2]]}, {"site": "Cu", "mean": 0.33, "tensor": [[0.46, 0, 0], [0, 0.39, 0], [0, 0, 0.14]]}, {"site": "S1", "mean": -2.74, "tensor": [[-3.46, 0, 0], [0, -3.03, 0.93], [0, 0.82, -1.71]]}, {"site": "S2", "mean": -2.09, "tensor": [[-1.62, 0, 0], [0, -1.39, 0], [0, 0, -3.27]]}, {"site": "S3", "mean": -2.27, "tensor": [[-2.38, 0, 0], [0, -2.1, 0.38], [0, 0.51, -2.35]]}], "infrared_active_frequencies_cm-1": [43, 87, 97, 101, 111, 122, 127, 141, 147, 152, 201, 224, 232, 233, 248, 254, 256, 266, 277, 323, 338], "permittivity_that_each_adds": [0.62, 0.08, 0.11, 0.59, 0.06, 0.0, 0.02, 0.32, 0.21, 0.12, 2.28, 0.34, 1.32, 0.57, 1.02, 0.02, 0.06, 0.09, 0.01, 0.0, 0.01], "other_optical_frequencies_cm-1": [60, 68, 82, 95, 100, 102, 114, 123, 123, 128, 159, 164, 176, 200, 223, 228, 229, 250, 256, 257, 269, 300, 311, 316], "highest_polar_longitudinal_frequency_cm-1": 341}, "structure": {"cell": {"a": 3.951, "b": 13.459, "c": 13.687}, "sites": [["K", "4c", 0, 0.1089, 0.25], ["Y", "8f", 0, 0.3655, 0.0627], ["Cu", "4c", 0, 0.8371, 0.25], ["S", "4a", 0, 0, 0], ["S", "4c", 0, 0.4304, 0.25], ["S", "8f", 0, 0.2631, 0.6117]], "relaxed_in": "r²SCAN", "starting_structure": "a measured one from the Crystallography Open Database"}, "ground_state": {"method": "r²SCAN", "program": "dft", "energy_above_hull_meV_per_atom": 0, "magnetic_order": "none"}, "notes_on_the_results": {"notes": ["The k-mesh may be coarse for the vibrations. It wasn't refined further, since a small error in their forces would change the static permittivity by under 4%.", "The least direct gap is only 1.29 eV in r²SCAN, whose gaps are usually too narrow, so the electronic permittivity and the figures that grow with it may be too large. In our tests r²SCAN's ε∞ was 7% above measurement in GaAs, but 29% in Cu₂O, whose band edge has d states.", "Of the 7.84 that the ions add to the mean permittivity, 2.28 comes from the vibration at 201 cm⁻¹ (kinetic energy 76% S and 22% Y), 1.32 from that at 232 cm⁻¹ (71% S and 18% Y) and 1.02 from that at 248 cm⁻¹ (80% S and 15% Y). The lowest vibration that adds 0.1 or more is at 43 cm⁻¹ (48% Y, 35% S and 15% K), and adds 0.62. The polar vibrations' mean frequency, weighted by what each adds and taken over inverse squares, is 118 cm⁻¹.", "The lowest optical vibration's kinetic energy is 48% Y, 35% S and 15% K, and the highest one's 86% S and 12% Y.", "The structure's symmetry forbids piezoelectricity."]}, "run_times": {"this_property": ["r²SCAN DFPT Γ-point phonons, permittivity and Born charges with their ground state (16 atoms, 80 k-points, further k-points of its own for the field's response): 1.8 min on 16 vCPUs (AMD EPYC)."]}}